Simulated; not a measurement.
{"material": "amorphous Ga₀.₆Ba₀.₄O₁.₃ on 4H-SiC", "family": "amorphous insulators on GaN and silicon carbide", "design": {"channel": "4H-SiC", "host": "Ga", "guest": "Ba", "share": 0.4, "nitrogen": 0}, "what": "one periodic stack of amorphous Ga₀.₆Ba₀.₄O₁.₃ and 4H-SiC(0001), with two interfaces", "formula": "Ba17Ga26C120H24O68Si120", "method": "Quenched from the melt with the learned potential PET-MAD, and partly relaxed in r²SCAN with the channel's inner planes held. The barriers use this stack's line-up, HSE06 edges for the channel, and dielectric-dependent PBE0 edges for the vibrating glass. The channel is two mirrored halves, whose backs are capped with hydrogen and face each other across a gap.", "check_against_measurements": {"summary": "Barriers for holes were compared with 18 photoemission values from three groups, mostly of simple oxides on GaN. A change of insulator within one group's values was 0.63 eV off, against 1.03 eV for predicting no change, but among the metal oxides alone it was hardly better than predicting no change. Barriers for electrons failed the same check (1.6 eV off, no better than no change), and oxynitrides, the interface's own dipole and the other properties are unchecked.", "properties": {"barrier for holes": {"bar": "missed, with an error in a change of 0.63 eV, where 0.5 was allowed and predicting no change gives 1.03", "least_change_taken_as_resolved": "0.65 eV"}}, "failed": {"barrier for electrons": "an error in a change of 1.63 eV, against a bar of 0.50 and 1.60 for predicting no change"}}, "known_limit": "Against 12 measured cases on GaN and SiC, ten of this method's conduction edges were within about 0.8 eV, as often high as low. MgO's was about 3 eV too low, and that of an oxide of Al and Ti 1.5 eV too high. So a change in the barrier for electrons between insulators was no better than predicting none.", "caveats": ["By our own rule, a cell is partly crystallised if its cations' strongest Bragg peak is over half a perfect crystal's. Glassy ones have 0.15 to 0.4 of it, and some lie between.", "The hybrid's gaps of these glasses can miss those of real films by about 2 eV either way. Silica's is 9.9 eV against a measured 8.9 (Afanas'ev and Stesmans, 2000), and MgO's barriers on GaN are 2.3 eV for holes and 0.1 for electrons, against a measured 1.2 and 2.8 (Supardan and colleagues, 2019)."], "quench_ps": 13.8, "partly_crystallised": false, "strongest_bragg_peak_of_the_cations": 0.154, "barriers_ev": {"electrons": -0.249, "holes": 2.292}, "r2scan_gap_at_one_k_point_ev": 1.587, "largest_force_left_ev_angstrom": 0.091, "structure_from_learned_potential": {"lattice_angstrom": [[9.228, 5.328, 0.0], [-9.228, 5.328, 0.0], [0.0, 0.0, 48.197]], "sites_fractional": [["Si", 0.0008, 0.5021, 0.5686], ["Si", 0.1662, 0.8339, 0.5693], ["Si", 0.0041, 0.0019, 0.5681], ["Si", 0.1672, 0.336, 0.5677], ["Si", 0.3318, 0.6663, 0.5713], ["Si", 0.3326, 0.1671, 0.5691], ["Si", 0.5001, 0.5034, 0.5696], ["Si", 0.6686, 0.8378, 0.5694], ["Si", 0.4987, 0.0021, 0.5713], ["Si", 0.6677, 0.3356, 0.559], ["Si", 0.831, 0.6694, 0.5689], ["Si", 0.8371, 0.1695, 0.5685], ["C", 0.1668, 0.6678, 0.556], ["C", 0.3332, 0.0013, 0.5566], ["C", 0.169, 0.1689, 0.5551], ["C", 0.3351, 0.5025, 0.5556], ["C", 0.4999, 0.8359, 0.5571], ["C", 0.4994, 0.3351, 0.5554], ["C", 0.6655, 0.6686, 0.5563], ["C", 0.8356, 0.0025, 0.5552], ["C", 0.6675, 0.1671, 0.5557], ["C", 0.8349, 0.504, 0.5548], ["C", 0.9995, 0.833, 0.5554], ["C", 0.0002, 0.3363, 0.5554], ["Si", 0.1674, 0.6669, 0.5169], ["Si", 0.3327, 0.9994, 0.517], ["Si", 0.1669, 0.1666, 0.5163], ["Si", 0.334, 0.5013, 0.5167], ["Si", 0.4992, 0.8333, 0.5174], ["Si", 0.4985, 0.3335, 0.5155], ["Si", 0.6661, 0.6676, 0.5168], ["Si", 0.8338, 0.0002, 0.5164], ["Si", 0.6665, 0.1651, 0.5157], ["Si", 0.8348, 0.5018, 0.5153], ["Si", 0.9999, 0.8334, 0.5165], ["Si", 0.0006, 0.334, 0.5163], ["C", 0.1667, 0.5, 0.5034], ["C", 0.3333, 0.8333, 0.5034], ["C", 0.1667, 1.0, 0.5034], ["C", 0.3333, 0.3333, 0.5034], ["C", 0.5, 0.6667, 0.5034], ["C", 0.5, 0.1667, 0.5034], ["C", 0.6667, 0.5, 0.5034], ["C", 0.8333, 0.8333, 0.5034], ["C", 0.6667, 1.0, 0.5034], ["C", 0.8333, 0.3333, 0.5034], ["C", 0.0, 0.6667, 0.5034], ["C", 0.0, 0.1667, 0.5034], ["Si", 0.1667, 0.5, 0.4641], ["Si", 0.3333, 0.8333, 0.4641], ["Si", 0.1667, 1.0, 0.4641], ["Si", 0.3333, 0.3333, 0.4641], ["Si", 0.5, 0.6667, 0.4641], ["Si", 0.5, 0.1667, 0.4641], ["Si", 0.6667, 0.5, 0.4641], ["Si", 0.8333, 0.8333, 0.4641], ["Si", 0.6667, 1.0, 0.4641], ["Si", 0.8333, 0.3333, 0.4641], ["Si", 0.0, 0.6667, 0.4641], ["Si", 0.0, 0.1667, 0.4641], ["C", 0.1667, 0.6667, 0.451], ["C", 0.3333, 0.0, 0.451], ["C", 0.1667, 0.1667, 0.451], ["C", 0.3333, 0.5, 0.451], ["C", 0.5, 0.8333, 0.451], ["C", 0.5, 0.3333, 0.451], ["C", 0.6667, 0.6667, 0.451], ["C", 0.8333, 0.0, 0.451], ["C", 0.6667, 0.1667, 0.451], ["C", 0.8333, 0.5, 0.451], ["C", 0.0, 0.8333, 0.451], ["C", 0.0, 0.3333, 0.451], ["Si", 0.1667, 0.6667, 0.4119], ["Si", 0.3333, 0.0, 0.4119], ["Si", 0.1667, 0.1667, 0.4119], ["Si", 0.3333, 0.5, 0.4119], ["Si", 0.5, 0.8333, 0.4119], ["Si", 0.5, 0.3333, 0.4119], ["Si", 0.6667, 0.6667, 0.4119], ["Si", 0.8333, 0.0, 0.4119], ["Si", 0.6667, 0.1667, 0.4119], ["Si", 0.8333, 0.5, 0.4119], ["Si", 0.0, 0.8333, 0.4119], ["Si", 0.0, 0.3333, 0.4119], ["C", 1.0, 0.5, 0.3989], ["C", 0.1667, 0.8333, 0.3989], ["C", 0.0, 0.0, 0.3989], ["C", 0.1667, 0.3333, 0.3989], ["C", 0.3333, 0.6667, 0.3989], ["C", 0.3333, 0.1667, 0.3989], ["C", 0.5, 0.5, 0.3989], ["C", 0.6667, 0.8333, 0.3989], ["C", 0.5, 1.0, 0.3989], ["C", 0.6667, 0.3333, 0.3989], ["C", 0.8333, 0.6667, 0.3989], ["C", 0.8333, 0.1667, 0.3989], ["Si", 1.0, 0.5, 0.3596], ["Si", 0.1667, 0.8333, 0.3596], ["Si", 0.0, 0.0, 0.3596], ["Si", 0.1667, 0.3333, 0.3596], ["Si", 0.3333, 0.6667, 0.3596], ["Si", 0.3333, 0.1667, 0.3596], ["Si", 0.5, 0.5, 0.3596], ["Si", 0.6667, 0.8333, 0.3596], ["Si", 0.5, 1.0, 0.3596], ["Si", 0.6667, 0.3333, 0.3596], ["Si", 0.8333, 0.6667, 0.3596], ["Si", 0.8333, 0.1667, 0.3596], ["C", 0.1667, 0.6667, 0.3465], ["C", 0.3333, 0.0, 0.3465], ["C", 0.1667, 0.1667, 0.3465], ["C", 0.3333, 0.5, 0.3465], ["C", 0.5, 0.8333, 0.3465], ["C", 0.5, 0.3333, 0.3465], ["C", 0.6667, 0.6667, 0.3465], ["C", 0.8333, 0.0, 0.3465], ["C", 0.6667, 0.1667, 0.3465], ["C", 0.8333, 0.5, 0.3465], ["C", 0.0, 0.8333, 0.3465], ["C", 0.0, 0.3333, 0.3465], ["H", 0.1667, 0.6667, 0.3243], ["H", 0.3333, 0.0, 0.3243], ["H", 0.1667, 0.1667, 0.3243], ["H", 0.3333, 0.5, 0.3243], ["H", 0.5, 0.8333, 0.3243], ["H", 0.5, 0.3333, 0.3243], ["H", 0.6667, 0.6667, 0.3243], ["H", 0.8333, 0.0, 0.3243], ["H", 0.6667, 0.1667, 0.3243], ["H", 0.8333, 0.5, 0.3243], ["H", 0.0, 0.8333, 0.3243], ["H", 0.0, 0.3333, 0.3243], ["Si", 0.0013, 0.4992, 0.0006], ["Si", 0.1705, 0.8343, 0.9993], ["Si", 0.0001, 0.9978, 0.0016], ["Si", 0.1652, 0.331, 0.0], ["Si", 0.3358, 0.6715, 0.999], ["Si", 0.3272, 0.1641, 0.9981], ["Si", 0.5035, 0.5052, 0.9973], ["Si", 0.6661, 0.8337, 0.0014], ["Si", 0.4981, 0.0048, 0.0026], ["Si", 0.6661, 0.3296, 0.9996], ["Si", 0.8336, 0.6652, 0.0], ["Si", 0.8299, 0.1613, 0.9993], ["C", 0.1678, 0.6665, 0.0129], ["C", 0.3305, 0.0016, 0.0139], ["C", 0.1657, 0.1662, 0.0136], ["C", 0.3345, 0.5019, 0.0115], ["C", 0.4999, 0.8358, 0.0135], ["C", 0.4989, 0.3333, 0.0106], ["C", 0.6676, 0.6669, 0.013], ["C", 0.8334, 0.9996, 0.0136], ["C", 0.6687, 0.1675, 0.0136], ["C", 0.832, 0.4977, 0.013], ["C", 0.0012, 0.8308, 0.0128], ["C", 0.9972, 0.3299, 0.0125], ["Si", 0.1671, 0.6668, 0.052], ["Si", 0.3322, 0.0004, 0.0524], ["Si", 0.167, 0.1667, 0.0523], ["Si", 0.3339, 0.5006, 0.0514], ["Si", 0.4995, 0.8332, 0.0525], ["Si", 0.4996, 0.3335, 0.0511], ["Si", 0.6666, 0.6662, 0.0521], ["Si", 0.8334, 0.0004, 0.0525], ["Si", 0.6676, 0.1673, 0.0526], ["Si", 0.8328, 0.4995, 0.0522], ["Si", 0.0004, 0.8326, 0.0521], ["Si", 0.9993, 0.3324, 0.052], ["C", 0.1667, 0.5, 0.0652], ["C", 0.3333, 0.8333, 0.0652], ["C", 0.1667, 1.0, 0.0652], ["C", 0.3333, 0.3333, 0.0652], ["C", 0.5, 0.6667, 0.0652], ["C", 0.5, 0.1667, 0.0652], ["C", 0.6667, 0.5, 0.0652], ["C", 0.8333, 0.8333, 0.0652], ["C", 0.6667, 1.0, 0.0652], ["C", 0.8333, 0.3333, 0.0652], ["C", 0.0, 0.6667, 0.0652], ["C", 0.0, 0.1667, 0.0652], ["Si", 0.1667, 0.5, 0.1045], ["Si", 0.3333, 0.8333, 0.1045], ["Si", 0.1667, 1.0, 0.1045], ["Si", 0.3333, 0.3333, 0.1045], ["Si", 0.5, 0.6667, 0.1045], ["Si", 0.5, 0.1667, 0.1045], ["Si", 0.6667, 0.5, 0.1045], ["Si", 0.8333, 0.8333, 0.1045], ["Si", 0.6667, 1.0, 0.1045], ["Si", 0.8333, 0.3333, 0.1045], ["Si", 0.0, 0.6667, 0.1045], ["Si", 0.0, 0.1667, 0.1045], ["C", 0.1667, 0.6667, 0.1176], ["C", 0.3333, 0.0, 0.1176], ["C", 0.1667, 0.1667, 0.1176], ["C", 0.3333, 0.5, 0.1176], ["C", 0.5, 0.8333, 0.1176], ["C", 0.5, 0.3333, 0.1176], ["C", 0.6667, 0.6667, 0.1176], ["C", 0.8333, 0.0, 0.1176], ["C", 0.6667, 0.1667, 0.1176], ["C", 0.8333, 0.5, 0.1176], ["C", 0.0, 0.8333, 0.1176], ["C", 0.0, 0.3333, 0.1176], ["Si", 0.1667, 0.6667, 0.1567], ["Si", 0.3333, 0.0, 0.1567], ["Si", 0.1667, 0.1667, 0.1567], ["Si", 0.3333, 0.5, 0.1567], ["Si", 0.5, 0.8333, 0.1567], ["Si", 0.5, 0.3333, 0.1567], ["Si", 0.6667, 0.6667, 0.1567], ["Si", 0.8333, 0.0, 0.1567], ["Si", 0.6667, 0.1667, 0.1567], ["Si", 0.8333, 0.5, 0.1567], ["Si", 0.0, 0.8333, 0.1567], ["Si", 0.0, 0.3333, 0.1567], ["C", 1.0, 0.5, 0.1697], ["C", 0.1667, 0.8333, 0.1697], ["C", 0.0, 0.0, 0.1697], ["C", 0.1667, 0.3333, 0.1697], ["C", 0.3333, 0.6667, 0.1697], ["C", 0.3333, 0.1667, 0.1697], ["C", 0.5, 0.5, 0.1697], ["C", 0.6667, 0.8333, 0.1697], ["C", 0.5, 1.0, 0.1697], ["C", 0.6667, 0.3333, 0.1697], ["C", 0.8333, 0.6667, 0.1697], ["C", 0.8333, 0.1667, 0.1697], ["Si", 1.0, 0.5, 0.209], ["Si", 0.1667, 0.8333, 0.209], ["Si", 0.0, 0.0, 0.209], ["Si", 0.1667, 0.3333, 0.209], ["Si", 0.3333, 0.6667, 0.209], ["Si", 0.3333, 0.1667, 0.209], ["Si", 0.5, 0.5, 0.209], ["Si", 0.6667, 0.8333, 0.209], ["Si", 0.5, 1.0, 0.209], ["Si", 0.6667, 0.3333, 0.209], ["Si", 0.8333, 0.6667, 0.209], ["Si", 0.8333, 0.1667, 0.209], ["C", 0.1667, 0.6667, 0.222], ["C", 0.3333, 0.0, 0.222], ["C", 0.1667, 0.1667, 0.222], ["C", 0.3333, 0.5, 0.222], ["C", 0.5, 0.8333, 0.222], ["C", 0.5, 0.3333, 0.222], ["C", 0.6667, 0.6667, 0.222], ["C", 0.8333, 0.0, 0.222], ["C", 0.6667, 0.1667, 0.222], ["C", 0.8333, 0.5, 0.222], ["C", 0.0, 0.8333, 0.222], ["C", 0.0, 0.3333, 0.222], ["H", 0.1667, 0.6667, 0.2442], ["H", 0.3333, 0.0, 0.2442], ["H", 0.1667, 0.1667, 0.2442], ["H", 0.3333, 0.5, 0.2442], ["H", 0.5, 0.8333, 0.2442], ["H", 0.5, 0.3333, 0.2442], ["H", 0.6667, 0.6667, 0.2442], ["H", 0.8333, 0.0, 0.2442], ["H", 0.6667, 0.1667, 0.2442], ["H", 0.8333, 0.5, 0.2442], ["H", 0.0, 0.8333, 0.2442], ["H", 0.0, 0.3333, 0.2442], ["O", 0.334, 0.9537, 0.7496], ["O", 0.2774, 0.3003, 0.9133], ["Ga", 0.1789, 0.1925, 0.9441], ["O", 0.2612, 0.3065, 0.6533], ["Ga", 0.5951, 0.6874, 0.9401], ["O", 0.5945, 0.4053, 0.8849], ["Ba", 0.3928, 0.6182, 0.8365], ["Ga", 0.0309, 0.991, 0.7247], ["Ga", 0.0828, 0.3081, 0.7263], ["O", 0.8628, 0.0067, 0.6537], ["Ga", 0.4847, 0.9314, 0.7597], ["Ba", 0.2169, 0.0213, 0.6487], ["O", 0.2131, 0.9118, 0.8086], ["O", 0.6873, 0.8521, 0.6032], ["O", 0.8717, 0.0506, 0.7889], ["Ga", 0.8321, 0.1345, 0.6736], ["Ba", 0.7641, 0.6868, 0.7586], ["O", 0.29, 0.7184, 0.6788], ["O", 0.7289, 0.2163, 0.91], ["Ga", 0.1709, 0.8507, 0.7705], ["O", 0.5174, 0.5274, 0.9637], ["Ga", 0.7411, 0.376, 0.8941], ["O", 0.1644, 0.5556, 0.8747], ["O", 0.7634, 0.8302, 0.9212], ["O", 0.4961, 0.4868, 0.6033], ["O", 0.548, 0.1454, 0.8263], ["Ba", 0.1801, 0.5032, 0.9283], ["O", 0.8129, 0.3229, 0.796], ["O", 0.8421, 0.2972, 0.6602], ["O", 0.5019, 0.799, 0.7348], ["Ba", 0.5749, 0.4215, 0.8298], ["Ga", 0.358, 0.8591, 0.9461], ["O", 0.6481, 0.0073, 0.6887], ["O", 0.6714, 0.8404, 0.9674], ["Ga", 0.7461, 0.2244, 0.8315], ["O", 0.2372, 0.4921, 0.7181], ["O", 0.0769, 0.649, 0.765], ["O", 0.8245, 0.8995, 0.7246], ["O", 0.1682, 0.337, 0.6013], ["Ba", 0.0968, 0.2115, 0.8717], ["O", 0.8292, 0.6565, 0.6025], ["O", 0.4921, 0.027, 0.9692], ["O", 0.2326, 0.7853, 0.9147], ["O", 0.361, 0.3965, 0.8596], ["O", 0.5063, 0.2328, 0.6693], ["Ba", 0.0096, 0.8196, 0.925], ["Ba", 0.6537, 0.2909, 0.6277], ["O", 0.0601, 0.7296, 0.8598], ["Ba", 0.2878, 0.5695, 0.7704], ["O", 0.0942, 0.5235, 0.8184], ["Ba", 0.405, 0.3635, 0.6962], ["Ga", 0.0272, 0.8132, 0.8281], ["Ga", 0.6922, 0.9575, 0.7216], ["O", 0.4443, 0.8545, 0.7947], ["O", 0.1554, 0.83, 0.6032], ["Ga", 0.4426, 0.4311, 0.8951], ["Ga", 0.016, 0.5329, 0.852], ["O", 0.5285, 0.9424, 0.9252], ["Ba", 0.4948, 0.8376, 0.6416], ["Ba", 0.118, 0.4638, 0.645], ["O", 0.9144, 0.2034, 0.7082], ["Ga", 0.9932, 0.6711, 0.6187], ["O", 0.9972, 0.4969, 0.9666], ["Ba", 0.1691, 0.1687, 0.7873], ["Ba", 0.6463, 0.92, 0.8835], ["O", 0.3051, 0.157, 0.9646], ["Ga", 0.9657, 0.5278, 0.7936], ["Ga", 0.3915, 0.672, 0.7024], ["O", 0.8945, 0.6437, 0.809], ["O", 0.5224, 0.6397, 0.6854], ["Ga", 0.8487, 0.9908, 0.9458], ["O", 0.3858, 0.432, 0.7954], ["O", 0.8238, 0.387, 0.8566], ["O", 0.0236, 0.3303, 0.7614], ["O", 0.0073, 0.0047, 0.6019], ["O", 0.0406, 0.9032, 0.7583], ["O", 0.8215, 0.114, 0.8438], ["Ga", 0.6449, 0.1245, 0.9428], ["O", 0.8075, 0.1332, 0.9643], ["O", 0.5082, 0.0236, 0.6042], ["Ga", 0.8553, 0.0156, 0.6167], ["O", 0.7722, 0.5553, 0.7175], ["O", 0.159, 0.1868, 0.7314], ["O", 0.9964, 0.9939, 0.9676], ["O", 0.6685, 0.7872, 0.8327], ["Ga", 0.326, 0.3409, 0.6186], ["Ga", 0.8434, 0.1904, 0.7737], ["O", 0.3871, 0.8601, 0.855], ["O", 0.1553, 0.3215, 0.9664], ["O", 0.4806, 0.6127, 0.9084], ["O", 0.6819, 0.3208, 0.9648], ["O", 0.6767, 0.0802, 0.7505], ["O", 0.837, 0.1665, 0.6022], ["O", 0.9849, 0.5049, 0.6023], ["O", 0.9882, 0.6649, 0.6552], ["O", 0.8784, 0.5303, 0.9145], ["O", 0.0065, 0.1023, 0.921], ["Ba", 0.6947, 0.2875, 0.7067], ["O", 0.8344, 0.6521, 0.9658], ["Ga", 0.8193, 0.958, 0.8228], ["Ga", 0.2348, 0.7591, 0.8783], ["Ga", 0.4043, 0.9534, 0.8218], ["O", 0.3251, 0.6597, 0.6044], ["O", 0.3469, 0.6936, 0.965], ["O", 0.3404, 0.1847, 0.6029], ["Ga", 0.8366, 0.491, 0.951], ["Ba", 0.0711, 0.6869, 0.7066], ["Ba", 0.7899, 0.7332, 0.6747], ["O", 0.1882, 0.8398, 0.9657], ["O", 0.0699, 0.9197, 0.6943], ["O", 0.9986, 0.968, 0.8331]]}, "structure_after_r2scan": {"lattice_angstrom": [[9.228, 5.328, 0.0], [-9.228, 5.328, 0.0], [0.0, 0.0, 48.197]], "sites_fractional": [["Si", 0.0006, 0.4997, 0.5684], ["Si", 0.1657, 0.8324, 0.5691], ["Si", 0.0032, 0.0002, 0.5674], ["Si", 0.1675, 0.3341, 0.5679], ["Si", 0.3316, 0.6646, 0.5712], ["Si", 0.3324, 0.1653, 0.5689], ["Si", 0.5004, 0.5023, 0.5694], ["Si", 0.6676, 0.8358, 0.5694], ["Si", 0.4984, 0.001, 0.571], ["Si", 0.6673, 0.3345, 0.5597], ["Si", 0.8312, 0.668, 0.569], ["Si", 0.8366, 0.1678, 0.5683], ["C", 0.1666, 0.6664, 0.556], ["C", 0.3327, 0.9996, 0.5565], ["C", 0.1686, 0.1675, 0.555], ["C", 0.3347, 0.501, 0.5557], ["C", 0.4995, 0.8344, 0.5572], ["C", 0.4993, 0.3339, 0.5553], ["C", 0.6659, 0.6677, 0.5564], ["C", 0.8345, 0.0007, 0.5551], ["C", 0.6674, 0.1664, 0.5557], ["C", 0.8345, 0.5024, 0.5549], ["C", 0.9994, 0.8318, 0.5553], ["C", 0.0005, 0.3345, 0.5555], ["Si", 0.1673, 0.6666, 0.5169], ["Si", 0.3325, 0.999, 0.517], ["Si", 0.167, 0.1664, 0.5163], ["Si", 0.3339, 0.5011, 0.5168], ["Si", 0.4991, 0.8329, 0.5175], ["Si", 0.4987, 0.3333, 0.5155], ["Si", 0.6662, 0.6674, 0.5169], ["Si", 0.8337, 1.0, 0.5164], ["Si", 0.6665, 0.1653, 0.5157], ["Si", 0.8344, 0.5014, 0.5154], ["Si", 0.9997, 0.833, 0.5165], ["Si", 0.0007, 0.3337, 0.5164], ["C", 0.1667, 0.5, 0.5034], ["C", 0.3333, 0.8333, 0.5034], ["C", 0.1667, 1.0, 0.5034], ["C", 0.3333, 0.3333, 0.5034], ["C", 0.5, 0.6667, 0.5034], ["C", 0.5, 0.1667, 0.5034], ["C", 0.6667, 0.5, 0.5034], ["C", 0.8333, 0.8333, 0.5034], ["C", 0.6667, 1.0, 0.5034], ["C", 0.8333, 0.3333, 0.5034], ["C", 0.0, 0.6667, 0.5034], ["C", 0.0, 0.1667, 0.5034], ["Si", 0.1667, 0.5, 0.4641], ["Si", 0.3333, 0.8333, 0.4641], ["Si", 0.1667, 1.0, 0.4641], ["Si", 0.3333, 0.3333, 0.4641], ["Si", 0.5, 0.6667, 0.4641], ["Si", 0.5, 0.1667, 0.4641], ["Si", 0.6667, 0.5, 0.4641], ["Si", 0.8333, 0.8333, 0.4641], ["Si", 0.6667, 1.0, 0.4641], ["Si", 0.8333, 0.3333, 0.4641], ["Si", 0.0, 0.6667, 0.4641], ["Si", 0.0, 0.1667, 0.4641], ["C", 0.1667, 0.6667, 0.451], ["C", 0.3333, 0.0, 0.451], ["C", 0.1667, 0.1667, 0.451], ["C", 0.3333, 0.5, 0.451], ["C", 0.5, 0.8333, 0.451], ["C", 0.5, 0.3333, 0.451], ["C", 0.6667, 0.6667, 0.451], ["C", 0.8333, 0.0, 0.451], ["C", 0.6667, 0.1667, 0.451], ["C", 0.8333, 0.5, 0.451], ["C", 0.0, 0.8333, 0.451], ["C", 0.0, 0.3333, 0.451], ["Si", 0.1667, 0.6667, 0.4119], ["Si", 0.3333, 0.0, 0.4119], ["Si", 0.1667, 0.1667, 0.4119], ["Si", 0.3333, 0.5, 0.4119], ["Si", 0.5, 0.8333, 0.4119], ["Si", 0.5, 0.3333, 0.4119], ["Si", 0.6667, 0.6667, 0.4119], ["Si", 0.8333, 0.0, 0.4119], ["Si", 0.6667, 0.1667, 0.4119], ["Si", 0.8333, 0.5, 0.4119], ["Si", 0.0, 0.8333, 0.4119], ["Si", 0.0, 0.3333, 0.4119], ["C", 1.0, 0.5, 0.3989], ["C", 0.1667, 0.8333, 0.3989], ["C", 0.0, 0.0, 0.3989], ["C", 0.1667, 0.3333, 0.3989], ["C", 0.3333, 0.6667, 0.3989], ["C", 0.3333, 0.1667, 0.3989], ["C", 0.5, 0.5, 0.3989], ["C", 0.6667, 0.8333, 0.3989], ["C", 0.5, 1.0, 0.3989], ["C", 0.6667, 0.3333, 0.3989], ["C", 0.8333, 0.6667, 0.3989], ["C", 0.8333, 0.1667, 0.3989], ["Si", 1.0, 0.5, 0.3596], ["Si", 0.1667, 0.8333, 0.3596], ["Si", 0.0, 0.0, 0.3596], ["Si", 0.1667, 0.3333, 0.3596], ["Si", 0.3333, 0.6667, 0.3596], ["Si", 0.3333, 0.1667, 0.3596], ["Si", 0.5, 0.5, 0.3596], ["Si", 0.6667, 0.8333, 0.3596], ["Si", 0.5, 1.0, 0.3596], ["Si", 0.6667, 0.3333, 0.3596], ["Si", 0.8333, 0.6667, 0.3596], ["Si", 0.8333, 0.1667, 0.3596], ["C", 0.1667, 0.6667, 0.3465], ["C", 0.3333, 0.0, 0.3465], ["C", 0.1667, 0.1667, 0.3465], ["C", 0.3333, 0.5, 0.3465], ["C", 0.5, 0.8333, 0.3465], ["C", 0.5, 0.3333, 0.3465], ["C", 0.6667, 0.6667, 0.3465], ["C", 0.8333, 0.0, 0.3465], ["C", 0.6667, 0.1667, 0.3465], ["C", 0.8333, 0.5, 0.3465], ["C", 0.0, 0.8333, 0.3465], ["C", 0.0, 0.3333, 0.3465], ["H", 0.1667, 0.6667, 0.3243], ["H", 0.3333, 0.0, 0.3243], ["H", 0.1667, 0.1667, 0.3243], ["H", 0.3333, 0.5, 0.3243], ["H", 0.5, 0.8333, 0.3243], ["H", 0.5, 0.3333, 0.3243], ["H", 0.6667, 0.6667, 0.3243], ["H", 0.8333, 0.0, 0.3243], ["H", 0.6667, 0.1667, 0.3243], ["H", 0.8333, 0.5, 0.3243], ["H", 0.0, 0.8333, 0.3243], ["H", 0.0, 0.3333, 0.3243], ["Si", 0.001, 0.4987, 0.0007], ["Si", 0.1699, 0.8335, 0.9996], ["Si", 0.9998, 0.9971, 0.0017], ["Si", 0.1644, 0.3301, 0.0003], ["Si", 0.3348, 0.67, 0.9994], ["Si", 0.3272, 0.1633, 0.9984], ["Si", 0.5026, 0.5038, 0.9976], ["Si", 0.6655, 0.8326, 0.0016], ["Si", 0.4974, 0.0036, 0.0027], ["Si", 0.6652, 0.3284, 0.9997], ["Si", 0.8329, 0.6644, 0.0001], ["Si", 0.8295, 0.1604, 0.9996], ["C", 0.1671, 0.6657, 0.013], ["C", 0.3303, 0.0008, 0.014], ["C", 0.1652, 0.1653, 0.0137], ["C", 0.3337, 0.5006, 0.0116], ["C", 0.4995, 0.8349, 0.0135], ["C", 0.4987, 0.3325, 0.0107], ["C", 0.6671, 0.6661, 0.0131], ["C", 0.833, 0.9987, 0.0136], ["C", 0.668, 0.1664, 0.0136], ["C", 0.8316, 0.497, 0.013], ["C", 0.0006, 0.8303, 0.0128], ["C", 0.9968, 0.3296, 0.0125], ["Si", 0.167, 0.6666, 0.0521], ["Si", 0.332, 0.0002, 0.0525], ["Si", 0.1668, 0.1664, 0.0523], ["Si", 0.3336, 0.5003, 0.0515], ["Si", 0.4994, 0.8331, 0.0525], ["Si", 0.4995, 0.3332, 0.0512], ["Si", 0.6666, 0.6661, 0.0521], ["Si", 0.8334, 0.0002, 0.0525], ["Si", 0.6675, 0.1671, 0.0526], ["Si", 0.8327, 0.4993, 0.0521], ["Si", 0.0004, 0.8325, 0.0521], ["Si", 0.999, 0.3322, 0.052], ["C", 0.1667, 0.5, 0.0652], ["C", 0.3333, 0.8333, 0.0652], ["C", 0.1667, 1.0, 0.0652], ["C", 0.3333, 0.3333, 0.0652], ["C", 0.5, 0.6667, 0.0652], ["C", 0.5, 0.1667, 0.0652], ["C", 0.6667, 0.5, 0.0652], ["C", 0.8333, 0.8333, 0.0652], ["C", 0.6667, 1.0, 0.0652], ["C", 0.8333, 0.3333, 0.0652], ["C", 0.0, 0.6667, 0.0652], ["C", 0.0, 0.1667, 0.0652], ["Si", 0.1667, 0.5, 0.1045], ["Si", 0.3333, 0.8333, 0.1045], ["Si", 0.1667, 1.0, 0.1045], ["Si", 0.3333, 0.3333, 0.1045], ["Si", 0.5, 0.6667, 0.1045], ["Si", 0.5, 0.1667, 0.1045], ["Si", 0.6667, 0.5, 0.1045], ["Si", 0.8333, 0.8333, 0.1045], ["Si", 0.6667, 1.0, 0.1045], ["Si", 0.8333, 0.3333, 0.1045], ["Si", 0.0, 0.6667, 0.1045], ["Si", 0.0, 0.1667, 0.1045], ["C", 0.1667, 0.6667, 0.1176], ["C", 0.3333, 0.0, 0.1176], ["C", 0.1667, 0.1667, 0.1176], ["C", 0.3333, 0.5, 0.1176], ["C", 0.5, 0.8333, 0.1176], ["C", 0.5, 0.3333, 0.1176], ["C", 0.6667, 0.6667, 0.1176], ["C", 0.8333, 0.0, 0.1176], ["C", 0.6667, 0.1667, 0.1176], ["C", 0.8333, 0.5, 0.1176], ["C", 0.0, 0.8333, 0.1176], ["C", 0.0, 0.3333, 0.1176], ["Si", 0.1667, 0.6667, 0.1567], ["Si", 0.3333, 0.0, 0.1567], ["Si", 0.1667, 0.1667, 0.1567], ["Si", 0.3333, 0.5, 0.1567], ["Si", 0.5, 0.8333, 0.1567], ["Si", 0.5, 0.3333, 0.1567], ["Si", 0.6667, 0.6667, 0.1567], ["Si", 0.8333, 0.0, 0.1567], ["Si", 0.6667, 0.1667, 0.1567], ["Si", 0.8333, 0.5, 0.1567], ["Si", 0.0, 0.8333, 0.1567], ["Si", 0.0, 0.3333, 0.1567], ["C", 1.0, 0.5, 0.1697], ["C", 0.1667, 0.8333, 0.1697], ["C", 0.0, 0.0, 0.1697], ["C", 0.1667, 0.3333, 0.1697], ["C", 0.3333, 0.6667, 0.1697], ["C", 0.3333, 0.1667, 0.1697], ["C", 0.5, 0.5, 0.1697], ["C", 0.6667, 0.8333, 0.1697], ["C", 0.5, 1.0, 0.1697], ["C", 0.6667, 0.3333, 0.1697], ["C", 0.8333, 0.6667, 0.1697], ["C", 0.8333, 0.1667, 0.1697], ["Si", 1.0, 0.5, 0.209], ["Si", 0.1667, 0.8333, 0.209], ["Si", 0.0, 0.0, 0.209], ["Si", 0.1667, 0.3333, 0.209], ["Si", 0.3333, 0.6667, 0.209], ["Si", 0.3333, 0.1667, 0.209], ["Si", 0.5, 0.5, 0.209], ["Si", 0.6667, 0.8333, 0.209], ["Si", 0.5, 1.0, 0.209], ["Si", 0.6667, 0.3333, 0.209], ["Si", 0.8333, 0.6667, 0.209], ["Si", 0.8333, 0.1667, 0.209], ["C", 0.1667, 0.6667, 0.222], ["C", 0.3333, 0.0, 0.222], ["C", 0.1667, 0.1667, 0.222], ["C", 0.3333, 0.5, 0.222], ["C", 0.5, 0.8333, 0.222], ["C", 0.5, 0.3333, 0.222], ["C", 0.6667, 0.6667, 0.222], ["C", 0.8333, 0.0, 0.222], ["C", 0.6667, 0.1667, 0.222], ["C", 0.8333, 0.5, 0.222], ["C", 0.0, 0.8333, 0.222], ["C", 0.0, 0.3333, 0.222], ["H", 0.1667, 0.6667, 0.2442], ["H", 0.3333, 0.0, 0.2442], ["H", 0.1667, 0.1667, 0.2442], ["H", 0.3333, 0.5, 0.2442], ["H", 0.5, 0.8333, 0.2442], ["H", 0.5, 0.3333, 0.2442], ["H", 0.6667, 0.6667, 0.2442], ["H", 0.8333, 0.0, 0.2442], ["H", 0.6667, 0.1667, 0.2442], ["H", 0.8333, 0.5, 0.2442], ["H", 0.0, 0.8333, 0.2442], ["H", 0.0, 0.3333, 0.2442], ["O", 0.3308, 0.9319, 0.7488], ["O", 0.2745, 0.2932, 0.914], ["Ga", 0.1755, 0.1873, 0.945], ["O", 0.2674, 0.3026, 0.6531], ["Ga", 0.5953, 0.6842, 0.9405], ["O", 0.5903, 0.3954, 0.8855], ["Ba", 0.3918, 0.6101, 0.8386], ["Ga", 0.0358, 0.9838, 0.7262], ["Ga", 0.0914, 0.3002, 0.728], ["O", 0.8866, 0.0047, 0.6528], ["Ga", 0.4893, 0.9243, 0.7595], ["Ba", 0.1649, 0.0101, 0.6448], ["O", 0.2158, 0.9042, 0.8094], ["O", 0.6847, 0.8495, 0.6034], ["O", 0.867, 0.0385, 0.7897], ["Ga", 0.8462, 0.1243, 0.6737], ["Ba", 0.7717, 0.6796, 0.7591], ["O", 0.3062, 0.6967, 0.6788], ["O", 0.7264, 0.2101, 0.9102], ["Ga", 0.1737, 0.8398, 0.7716], ["O", 0.5163, 0.5251, 0.964], ["Ga", 0.7396, 0.3704, 0.8947], ["O", 0.1643, 0.5508, 0.8756], ["O", 0.7622, 0.8273, 0.9214], ["O", 0.4983, 0.4873, 0.6032], ["O", 0.5506, 0.1385, 0.8272], ["Ba", 0.1798, 0.4989, 0.9291], ["O", 0.8143, 0.3148, 0.7963], ["O", 0.8538, 0.2839, 0.6592], ["O", 0.508, 0.7915, 0.7353], ["Ba", 0.5731, 0.4118, 0.831], ["Ga", 0.3564, 0.8562, 0.9467], ["O", 0.6622, 0.9937, 0.6877], ["O", 0.671, 0.8385, 0.9675], ["Ga", 0.7488, 0.2195, 0.8319], ["O", 0.2477, 0.4822, 0.7211], ["O", 0.085, 0.6395, 0.7663], ["O", 0.8312, 0.8943, 0.7259], ["O", 0.17, 0.3323, 0.6015], ["Ba", 0.0941, 0.2021, 0.8727], ["O", 0.8313, 0.6551, 0.6027], ["O", 0.4904, 0.0251, 0.9693], ["O", 0.232, 0.7837, 0.915], ["O", 0.3577, 0.3867, 0.8605], ["O", 0.5583, 0.2704, 0.6718], ["Ba", 0.0083, 0.8161, 0.9252], ["Ba", 0.6651, 0.2874, 0.6274], ["O", 0.0595, 0.7229, 0.8602], ["Ba", 0.2952, 0.5646, 0.7719], ["O", 0.0937, 0.5132, 0.8197], ["Ba", 0.3982, 0.3321, 0.6969], ["Ga", 0.0276, 0.8052, 0.8285], ["Ga", 0.6953, 0.9469, 0.7218], ["O", 0.4505, 0.8521, 0.795], ["O", 0.1542, 0.8268, 0.6032], ["Ga", 0.44, 0.4234, 0.8961], ["Ga", 0.0155, 0.526, 0.8529], ["O", 0.5271, 0.9388, 0.9256], ["Ba", 0.4905, 0.8393, 0.6403], ["Ba", 0.1236, 0.4608, 0.6445], ["O", 0.9306, 0.2008, 0.7077], ["Ga", 0.994, 0.665, 0.6183], ["O", 0.9972, 0.4969, 0.9666], ["Ba", 0.1648, 0.1578, 0.7895], ["Ba", 0.6464, 0.9187, 0.8842], ["O", 0.3051, 0.1556, 0.9649], ["Ga", 0.9687, 0.5182, 0.7942], ["Ga", 0.4022, 0.6514, 0.7038], ["O", 0.8981, 0.6363, 0.809], ["O", 0.5375, 0.611, 0.6926], ["Ga", 0.8467, 0.9879, 0.9462], ["O", 0.3868, 0.4218, 0.7966], ["O", 0.8226, 0.3811, 0.8571], ["O", 0.0256, 0.3188, 0.7626], ["O", 0.004, 0.0012, 0.6012], ["O", 0.0453, 0.8954, 0.7599], ["O", 0.8248, 0.1098, 0.8441], ["Ga", 0.6435, 0.1217, 0.9434], ["O", 0.8067, 0.1316, 0.9645], ["O", 0.5089, 0.0229, 0.604], ["Ga", 0.8525, 0.0117, 0.6162], ["O", 0.8202, 0.5732, 0.7191], ["O", 0.1636, 0.177, 0.7343], ["O", 0.9964, 0.9933, 0.9676], ["O", 0.666, 0.7814, 0.8347], ["Ga", 0.3311, 0.3397, 0.6182], ["Ga", 0.8436, 0.1805, 0.7741], ["O", 0.3867, 0.8533, 0.8556], ["O", 0.1536, 0.3187, 0.9667], ["O", 0.4806, 0.6066, 0.9088], ["O", 0.6817, 0.3191, 0.9649], ["O", 0.6806, 0.0742, 0.75], ["O", 0.8348, 0.1627, 0.6022], ["O", 0.9839, 0.4991, 0.6023], ["O", 0.9989, 0.666, 0.6551], ["O", 0.876, 0.5261, 0.9148], ["O", 0.0039, 0.0999, 0.9213], ["Ba", 0.7389, 0.3083, 0.7068], ["O", 0.8333, 0.6506, 0.9658], ["Ga", 0.8171, 0.9495, 0.8238], ["Ga", 0.2337, 0.7542, 0.8788], ["Ga", 0.4075, 0.9468, 0.8224], ["O", 0.3245, 0.6568, 0.6044], ["O", 0.3455, 0.691, 0.9653], ["O", 0.3401, 0.1812, 0.6028], ["Ga", 0.8358, 0.4895, 0.9514], ["Ba", 0.1042, 0.705, 0.7072], ["Ba", 0.7948, 0.7185, 0.677], ["O", 0.187, 0.8382, 0.9659], ["O", 0.0819, 0.9249, 0.695], ["O", 0.9964, 0.9577, 0.8337]]}, "definitions": "The barrier for holes is the channel's valence edge less the insulator's, and that for electrons is the insulator's conduction edge less the channel's. By our own rule, the glass's valence edge passes over one filled level for every 20 anions, which in oxides usually puts it 0.2 to 0.7 eV under the highest, and with nitrogen can put it further. Its conduction edge passes over up to as many empty levels that are spread over fewer than ten atoms.", "run_times": ["r²SCAN and HSE06 on the channel's crystal (8 atoms): 8 s on 16 vCPUs (Intel Xeon).", "melt, quench and vibrations of the glass with PET-MAD, 6 runs (108 atoms): 1,372 to 1,955 s each on 4 vCPUs (AMD EPYC).", "r²SCAN relaxation of the glass in the DFT code, 6 runs (108 atoms): 368 to 705 s each on 16 vCPUs (Intel Xeon).", "levels of the glass in the DFT code, once with HSE06 and twice with dielectric-dependent PBE0, 6 runs (108 atoms): 578 to 1,204 s each on 16 vCPUs (Intel Xeon).", "melt and quench of the insulator on the channel with PET-MAD, 10 runs (279 atoms): 1,288 to 1,830 s each on 16 vCPUs (AMD EPYC).", "r²SCAN relaxation of the stack in the DFT code, 10 runs (375 atoms): 251 to 563 s each on 16 vCPUs (Intel Xeon)."]}